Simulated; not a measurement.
{"formula": "Pd6P", "space_group": "P2_1/c", "property": "relaxed structure and formation energy", "method": {"name": "r²SCAN", "program": "dft", "known_error": "On alloys and other crystals with few anions or none in our tests, it missed measured formation enthalpies by 0.05 eV per atom and volumes by 1.5% on average. Its competing phases and elements may have used one too. Put on one zero, their energies agreed within 0.13 meV per atom in nine of ten, but about one magnetic run in fifty ended in another state."}, "notes": ["A learned potential took the relaxation's first steps, and DFT finished it. No distortion of lower symmetry was looked for, except any that an order of spins or orbitals brings, so the crystal may be unstable against one.", "The hull is built from a list of measured and predicted phases of these elements, in the same method. Most of those were relaxed by a learned potential and then loosely by DFT, which in a few left the potential's cell as it was.", "In our tests the cohesive energies of 22 transition metals missed by 0.4 eV per atom on average, and a compound carries its elements' errors in proportion.", "The states at the Fermi level are averaged over about 0.1 eV.", "A label such as Pd1 counts that element's sites, in the structure's order."], "structure": {"cell": {"a": 5.686, "b": 9.524, "c": 8.275, "beta": 110.24}, "sites": [["Pd", "4e", 0.0293, 0.1326, 0.0686], ["Pd", "4e", 0.1206, 0.0807, 0.7514], ["Pd", "4e", 0.2119, 0.1334, 0.435], ["Pd", "4e", 0.2738, 0.6349, 0.0683], ["Pd", "4e", 0.3665, 0.5808, 0.7511], ["Pd", "4e", 0.4589, 0.635, 0.4343], ["P", "4e", 0.3764, 0.2383, 0.2508]], "relaxed_in": "r²SCAN", "before_relaxation": {"source": "a measured one from the Crystallography Open Database", "space_group": "P2_1/c", "cell": {"a": 5.674, "b": 9.441, "c": 8.21, "beta": 110.41}, "sites": [["Pd", "4e", 0.0265, 0.1381, 0.0684], ["Pd", "4e", 0.1127, 0.0844, 0.7529], ["Pd", "4e", 0.207, 0.1315, 0.4326], ["Pd", "4e", 0.2756, 0.6304, 0.0752], ["Pd", "4e", 0.3702, 0.5777, 0.7527], ["Pd", "4e", 0.4669, 0.6365, 0.4445], ["P", "4e", 0.3845, 0.2392, 0.2519]]}}, "values": {"formation_energy_eV_per_atom": -0.331, "energy_above_hull_meV_per_atom": 0, "cohesive_energy_eV_per_atom": 4.33, "band_gap_eV": 0.0, "states_at_fermi_level_per_eV_per_atom": 0.46, "unenhanced_sommerfeld_coefficient_mJ_per_K2_per_mol_of_atoms": 1.07, "density_g_per_cm3": 10.58, "volume_Å3_per_atom": 15.02, "magnetic_order": "none", "dimensions_of_bonding": 3, "is_polar": false, "nearest_neighbours_Å": {"Pd–P": 2.26}, "neighbours": {"Pd1 and Pd4": "1 P at 2.26 Å and 11 Pd at 2.74 to 3.08 Å", "Pd2 and Pd5": "1 P at 2.26 Å and 12 Pd at 2.76 to 3.08 Å [more P from 3.04 Å]", "Pd3 and Pd6": "2 P (1 at 2.28 and 1 at 2.73 to 2.74 Å) and 11 Pd at 2.75 to 3.07 Å", "P": "8 Pd (6 at 2.26 to 2.28 and 2 at 2.73 to 2.74 Å)"}, "lowest_mixture_of_other_formulas": [{"formula": "Pd15P2", "space_group": "R-3", "share_of_atoms": 0.809, "formation_energy_eV_per_atom": -0.27, "structure_is_from": "the Materials Project"}, {"formula": "Pd3P", "space_group": "Pnma", "share_of_atoms": 0.191, "formation_energy_eV_per_atom": -0.509, "structure_is_from": "the Materials Project"}], "energy_above_that_mixture_meV_per_atom": -16}, "measured": ["Measured at an unlisted temperature: a = 5.674 Å, b = 9.441 Å, c = 8.210 Å and β = 110.41° (Andersson et al., Acta Crystallographica B 37, 1965, 1981; COD 2106821). The relaxed volume is 2.0% larger. In the measured cell, the relaxed fractional coordinates put every atom within 0.09 Å of its measured place.", "Measured: volume 14.72 Å³/atom (diffraction)."], "notes_on_the_results": {"notes": ["The formation energy is relative to fcc Pd (ferromagnetic in r²SCAN, unlike the real metal; the moments lower it by about 10 meV per atom) and black P (measured enthalpies usually start from red P or else from white P, which lies higher).", "Learned potentials relaxed some other structures of this formula and put them higher, and DFT didn't calculate them. The nearest is in space group Amm2, and is estimated to lie about 150 meV per atom higher.", "The relaxed crystal is itself among the listed phases, one from the Materials Project, and the Materials Project or the COD lists a sample in its space group.", "No lower state came from starting with parallel spins."]}, "run_times": {"relaxation_and_ground_state": ["The learned potential PET-MAD, first guess at the structure, which DFT may not use (28 atoms): 18 s on 4 vCPUs (AMD EPYC).", "r²SCAN single point, 5 runs (28 atoms): from 16 s (80 k-points, light settings) to 55 s (80 k-points, spin-polarised, light settings) on 16 vCPUs, summing to 2.9 min.", "r²SCAN relaxation (28 atoms, 108 k-points, 5 steps): 38 s on 16 vCPUs (AMD EPYC).", "r²SCAN single point with band energies (28 atoms, 96 k-points, bands at 174 k-points): 76 s on 16 vCPUs (AMD EPYC).", "Together these used 77 vCPU-minutes."]}}